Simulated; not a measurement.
{"formula": "CaTiO3", "space_group": "Pm-3m", "property": "relaxed structure and ground state", "method": {"name": "vdW-DF3-opt2", "program": "VASP 6.6.1", "in_general": "The crystal is relaxed with density functional theory in VASP, a plane-wave PAW code, using vdW-DF3-opt2, a nonlocal van der Waals functional, with spin. DFT starts from a learned potential's guess (PET-MAD or PET-OMat) where that lies near the starting structure, and from the starting structure too where the guess goes far. A few collinear magnetic orders are tried wherever a moment survives, and the relaxation keeps the starting symmetry unless such an order lowers it. All this is at 0 K, for perfectly ordered crystals, without zero-point energy, spin–orbit coupling or a Hubbard U. VASP gives the energies, forces and stresses, and our own optimiser moves the atoms and the cell, with the stress corrected for the finite cutoff."}, "structure": {"cell": {"a": 3.853}, "sites": [["Ca", "1a", 0, 0, 0], ["Ti", "1b", 0.5, 0.5, 0.5], ["O", "3c", 0, 0.5, 0.5]], "relaxed_in": "vdW-DF3-opt2", "starting_structure": "a calculated one from the Materials Project", "before_relaxation": {"space_group": "Pm-3m", "cell": {"a": 3.889}, "sites": [["Ca", "1a", 0, 0, 0], ["Ti", "1b", 0.5, 0.5, 0.5], ["O", "3c", 0, 0.5, 0.5]]}}, "values": {"volume_Å3_per_atom": 11.44, "density_g_per_cm3": 3.95, "formation_energy_eV_per_atom": -3.333, "band_gap_eV": 1.9, "least_direct_gap_eV": 2.35, "magnetic_order": "none"}, "notes_on_the_results": {"notes": ["Relaxed CaTiO₃: space group Pm-3m, 5 atoms in the primitive cell, 11.44 Å³ per atom, 3.95 g/cm³", "Neighbours: Ca has 12 O at 2.72 Å [CaO₁₂ cuboctahedron]. Ti has 6 O at 1.93 Å [TiO₆ octahedron]. O has 2 Ti at 1.93 Å (180° apart) and 4 Ca at 2.72 Å. The shortest Ca–Ti distance is 3.34 Å, Ca–Ca 3.85 Å and Ti–Ti 3.85 Å.", "Formation energy: −3.333 eV per atom, from fcc Ca (space group Fm-3m), ω-Ti (space group P6/mmm; vdW-DF3-opt2 puts this form 12 meV per atom lower than hcp Ti) and O₂ molecules.", "Magnetism: no moments survive from a start with parallel spins.", "Band gap (vdW-DF3-opt2): 1.90 eV, indirect, from R to Γ. The least direct gap is 2.35 eV, at Γ."], "on_the_method": {"caveats": ["At room temperature the crystal is orthorhombic, so a measurement may be of that form and not of this one."]}}, "run_times": {"this_calculation": ["VASP, vdW-DF3-opt2 single point, 2 runs (5 atoms): 28 s (5×5×5 k-mesh, spin-polarised, light settings) and 31 s (500 k-points) on 16 vCPUs (Intel Xeon).", "The learned potential PET-OMat, finite-difference Hessian to precondition DFT's relaxation (5 atoms): 8 s on 4 vCPUs (AMD EPYC).", "VASP, vdW-DF3-opt2 relaxation (5 atoms, 5×5×5 k-mesh, 3 steps): 34 s on 16 vCPUs (AMD EPYC).", "VASP, vdW-DF3-opt2 single point with band energies (5 atoms, 256 k-points, bands at 49 k-points): 29 s on 16 vCPUs (AMD EPYC).", "Together these used 33 vCPU-minutes."]}}